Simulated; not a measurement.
{"formula": "Ca2ZnIn2", "space_group": "C2/m", "property": "relaxed structure and formation energy", "method": {"name": "r²SCAN", "program": "dft", "known_error": "On alloys and other crystals with few anions or none in our tests, it missed measured formation enthalpies by 0.05 eV per atom and volumes by 1.5% on average. Its competing phases and elements may have used any of our builds. Put on one zero, their energies agreed within 0.13 meV per atom in nine of ten, but about one magnetic run in fifty ended in another state."}, "notes": ["A learned potential took the relaxation's first steps, and DFT finished it. No distortion of lower symmetry was looked for, except any that an order of spins or orbitals brings, so the crystal may be unstable against one.", "The hull is built from a list of measured and predicted phases of these elements, in the same method. Most of those were relaxed by a learned potential and then loosely by DFT, which in a few left the potential's cell as it was.", "The states at the Fermi level are averaged over about 0.1 eV.", "A label such as Ca1 counts that element's sites, in the structure's order.", "The formation energy is relative to fcc Ca, hcp Zn and tetragonal In.", "Our list of phases has no other structure of this formula, so none was compared."], "structure": {"cell": {"a": 11.384, "b": 4.626, "c": 11.362, "beta": 116.92}, "sites": [["Ca", "4i", 0.0137, 0, 0.337], ["Ca", "4i", 0.187, 0, 0.1068], ["Zn", "4i", 0.2799, 0, 0.6587], ["In", "4i", 0.3508, 0, 0.4345], ["In", "4i", 0.4794, 0, 0.1205]], "relaxed_in": "r²SCAN", "before_relaxation": {"source": "a calculated one from the Alexandria database", "space_group": "C2/m", "cell": {"a": 11.454, "b": 4.652, "c": 11.418, "beta": 116.66}, "sites": [["Ca", "4i", 0.0105, 0, 0.3353], ["Ca", "4i", 0.1864, 0, 0.1077], ["Zn", "4i", 0.2821, 0, 0.6611], ["In", "4i", 0.3505, 0, 0.4368], ["In", "4i", 0.4762, 0, 0.1191]]}}, "values": {"formation_energy_eV_per_atom": -0.483, "energy_above_hull_meV_per_atom": 33, "cohesive_energy_eV_per_atom": 2.57, "band_gap_eV": 0.0, "states_at_fermi_level_per_eV_per_atom": 0.54, "unenhanced_sommerfeld_coefficient_mJ_per_K2_per_mol_of_atoms": 1.27, "density_g_per_cm3": 4.67, "volume_Å3_per_atom": 26.68, "magnetic_order": "none", "dimensions_of_bonding": 3, "is_polar": false, "nearest_neighbours_Å": {"Zn–In": 2.69, "Ca–In": 3.26}, "neighbours": {"Ca1": "7 In at 3.27 to 3.48 Å, 4 Zn (2 at 3.28, 1 at 3.37 and 1 at 3.54 Å) and 2 Ca at 3.86 and 3.92 Å", "Ca2": "6 In at 3.26 to 3.36 Å, 2 Zn at 3.42 Å and 6 Ca at 3.83 to 4.15 Å", "Zn": "4 In (2 at 2.69, 1 at 2.75 and 1 at 3.00 Å) and 6 Ca at 3.28 to 3.54 Å", "In1": "3 Zn (2 at 2.69 and 1 at 3.00 Å), 1 In at 3.03 Å and 6 Ca at 3.29 to 3.48 Å", "In2": "1 Zn at 2.75 Å, 1 In at 2.98 Å and 7 Ca at 3.26 to 3.36 Å"}, "lowest_mixture_of_other_formulas": [{"formula": "CaZnIn", "space_group": "Pnma", "share_of_atoms": 0.6, "formation_energy_eV_per_atom": -0.47, "structure_is_from": "OQMD"}, {"formula": "CaIn", "space_group": "I4/mmm", "share_of_atoms": 0.4, "formation_energy_eV_per_atom": -0.586, "structure_is_from": "the Materials Project"}], "energy_above_that_mixture_meV_per_atom": 33}, "notes_on_the_results": {"notes": ["No lower state came from starting with parallel or opposed spins."]}, "run_times": {"relaxation_and_ground_state": ["The learned potential PET-MAD, first guess at the structure, which DFT may not use (10 atoms): 18 s on 4 vCPUs (AMD EPYC).", "r²SCAN single point, 3 runs (10 atoms): from 9 s (162 k-points, light settings) to 20 s (40 k-points, spin-polarised) on 4 vCPUs (AMD EPYC), summing to 40 s.", "r²SCAN single point, 8 runs: from 9 s (10 atoms, 128 k-points, spin-polarised, light settings) to 22 s (20 atoms, 64 k-points, spin-polarised, light settings) on 16 vCPUs (AMD EPYC), summing to 1.8 min.", "r²SCAN relaxation (10 atoms, 192 k-points, 5 steps): 13 s on 16 vCPUs (AMD EPYC).", "r²SCAN single point with band energies (10 atoms, 200 k-points, bands at 278 k-points): 23 s on 16 vCPUs (AMD EPYC).", "Together these used 43 vCPU-minutes."]}}